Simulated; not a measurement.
{"formula": "Nb6Mo", "space_group": "C2/m", "property": "optical response and colour of a metal", "method": {"name": "r²SCAN", "program": "dft", "known_error": "In our tests on 21 metals, its reflectance near 633 nm missed the measured one by 4 percentage points in the median, but by 19 to 28 in copper, TiN and AuAl₂, and in an earlier test by 38 in VN."}, "notes": ["The spectrum is that of independent particles, without local fields or spin–orbit coupling. The free electrons' damping isn't calculated, but taken as 0.1 eV. The transitions between bands are smeared by 0.1 eV, and their lifetimes, which would smooth peaks and dips, are left out.", "A reflectance is a flat surface's at normal incidence, and the colour is that of its mirror reflection in daylight. They and ε are means over polarisations. The film is free-standing and has that mean ε, and the sunlight is AM1.5G. The sphere is far smaller than the wavelength, and a value for a range is a mean over photon energy.", "The lowest plasmon is taken as the first energy at which ε₁ rises through zero with an ε₂ under 2, or under 5 if that zero is sharp. The strongest peak of energy loss can lie far higher. Over 8 eV ε₁ often grazes zero, so the plasmon can be many eV wide, and another zero could have counted. Its energy hasn't been tested against measurement."], "values": {"unscreened_plasma_energy_of_free_electrons_eV": 7.09, "least_unscreened_plasma_energy_over_polarisations_eV": 6.43, "polarisation_of_plasmon_and_onset": "in the direction in which the crystal conducts best", "lowest_plasmon_eV": 10.81, "interband_onset_eV": null, "reflectance_percent": {"450 nm": 59, "550 nm": 57, "633 nm": 59, "650 nm": 60}, "permittivity_at_633_nm": {"ε1": -3.7, "ε2": 24}, "interband_ε2": {"0.5 eV": 93, "0.75 eV": 35, "1 eV": 19, "1.25 eV": 17, "1.5 eV": 19, "2 eV": 23, "3 eV": 19, "5 eV": 21}, "plasmonic_quality_−ε1/ε2_at_633_nm": 0.15, "colour_CIELAB": {"L*": 81, "a*": 2, "b*": -1, "C*": 2}, "sunlight_absorbed_by_an_opaque_piece_percent": 31, "daylight_through_a_10_nm_film_percent": 19, "width_of_hyperbolic_range_eV": 0.0, "absorption_of_a_small_sphere_in_water_um2_per_um3": {"400 to 700 nm": 12, "700 to 1350 nm": 4.4}, "mean_interband_ε2_from_800_to_2500_nm": 30}, "structure": {"cell": {"a": 10.388, "b": 3.268, "c": 7.349, "beta": 98.36}, "sites": [["Nb", "4i", 0.1441, 0, 0.4315], ["Nb", "4i", 0.2927, 0, 0.8609], ["Nb", "4i", 0.4302, 0, 0.2796], ["Mo", "2a", 0, 0, 0]], "relaxed_in": "r²SCAN", "starting_structure": "a guess, made by putting other elements into another crystal's structure, and relaxing or resizing it with learned potentials"}, "ground_state": {"method": "r²SCAN", "program": "dft", "energy_above_hull_meV_per_atom": 5, "magnetic_order": "none"}, "notes_on_the_results": {"notes": ["The free electrons' plasma energy is 7.09 eV (7.9 along b, 6.8 at 21° from c and 6.4 at 29° from a). The plasmon is given for light polarised in the direction in which the crystal conducts best. That polarisation's ε₁ first rises through zero at 4.29 eV, but with an ε₂ of 17 that is too damped to count as a plasmon. The lowest zero that is sharp, or has little loss, is the plasmon at 10.81 eV.", "Up to 8 eV, the mean ε₂ of the transitions between bands has local peaks of 24 at 2.6 eV and 25 at 4.8 eV. For light polarised in the direction in which the crystal conducts best, the ε₂ of the transitions between bands is already over 1 at 0.3 eV, the lowest energy that is looked at, so no onset is given. A clear window, in which it stays under 1 just above the plasmon, is looked for only where the plasmon lies under 5 eV.", "Between 0.5 and 5 eV, a small sphere of it in water absorbs with its most prominent peak at 4.12 eV, where its cross-section for each volume is 25 μm² per μm³ and ε is −0.66 + 17i for the polarisation that absorbs most. The sphere's plasmon needs ε₁ near −3.5 and a small ε₂.", "From 3.78 eV to 4.28 eV, ε₁ is negative for one polarisation and positive for another. But to count as hyperbolic it has to be larger in size than ε₂ in both, and no such range is 0.05 eV wide. Within that stretch it comes nearest at 4.08 eV, where ε is −0.78 + 17i along b and 0.79 + 17i at 23° from c."]}, "run_times": {"this_property": ["r²SCAN single point with independent-particle optics (7 atoms, 480 k-points, 72 empty bands): 24 min on 4 vCPUs (AMD EPYC)."]}}